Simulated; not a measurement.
{"formula": "K4MnU3S12", "space_group": "Im-3m", "property": "a calculation that gave no result", "of": {"calculation": "magnetocrystalline anisotropy", "settings": {"functional": "r2SCAN", "self-consistent": true}}, "method": {"name": "magnetocrystalline anisotropy, for the crystal as relaxed in r²SCAN+rVV10", "program": "dft"}, "notes": ["The remaining notes are on the crystal's structure and ground state.", "The ground state's two gaps alone don't show whether spin–orbit coupling has inverted the bands.", "Without a U, the gap in r²SCAN+rVV10 of a compound with moments on an open d shell can be several times too narrow.", "With spin–orbit coupling a gap in r²SCAN+rVV10 is usually too narrow, unless the bands are inverted, so it needn't be nearer the real one than the gap without.", "r²SCAN+rVV10 can choose the wrong magnetic order, or give one to a crystal that really has none."], "structure": {"cell": {"a": 10.125}, "sites": [["K", "8c", 0.25, 0.25, 0.25], ["Mn", "2a", 0, 0, 0], ["U", "6b", 0, 0.5, 0.5], ["S", "12d", 0.25, 0, 0.5], ["S", "12e", 0.2548, 0, 0]], "relaxed_in": "r²SCAN+rVV10", "starting_structure": "a calculated one from the Alexandria database"}, "ground_state": {"method": "r²SCAN+rVV10", "program": "dft", "energy_above_hull_meV_per_atom": 83, "magnetic_order": "ferromagnetic"}, "notes_on_the_results": {"notes": ["It gave no orbital moments, since those come from second variation, which fails for a 5f shell. Spin–orbit coupling is added to the collinear state by second variation. In r²SCAN the spin moments within atomic spheres are Mn 4.25, U 0.20 μB. The net spin moment gives μ₀M = 0.11 T. Without spin–orbit coupling, and on a rough k-mesh, the gap is about 0.5 eV. The crystal and its order are cubic, so to second order in the coupling no direction is favoured. The fourth-order constant that is left isn't calculated. The finest k-mesh has 27 points, with 276 empty bands and a smearing of 0.05 eV."]}, "run_times": {"this_calculation": ["r²SCAN single point with force-theorem magnetic anisotropy (20 atoms, 3×3×3 k-mesh, spin-polarised): 94 s on 4 vCPUs (Intel Xeon)."]}}